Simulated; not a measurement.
{"formula": "TbVB4", "space_group": "Pbam", "property": "optical response and colour of a metal", "method": {"name": "r²SCAN", "program": "our DFT code", "known_error": "In our tests on 21 metals, its reflectance near 633 nm missed the measured one by 4 percentage points in the median, but by 19 to 28 in copper, TiN and AuAl₂, and in an earlier test by 38 in VN."}, "notes": ["The spectrum is that of independent particles, without local fields or spin–orbit coupling. The free electrons' damping isn't calculated, but taken as 0.1 eV. The transitions between bands are smeared by 0.1 eV, and their lifetimes, which would smooth peaks and dips, are left out.", "A reflectance is a flat surface's at normal incidence, and the colour is that of its mirror reflection in daylight. They and ε are means over polarisations. The film is free-standing and has that mean ε, and the sunlight is AM1.5G. The sphere is far smaller than the wavelength, and a value for a range is a mean over photon energy.", "The 4f electrons of Tb are held in the core, so every transition from or to them is missing.", "The lowest plasmon is taken as the first energy at which ε₁ rises through zero with an ε₂ under 2, or under 5 if that zero is sharp. The strongest peak of energy loss can lie far higher. Over 8 eV ε₁ often grazes zero, so the plasmon can be many eV wide, and another zero could have counted. Its energy hasn't been tested against measurement.", "The remaining notes are on the crystal's structure and ground state.", "Tb is calculated as trivalent, with its 4f electrons held in the core, so their moment and levels are left out. Its PAW file is pslibrary's, regenerated with an added f projector that was set by agreement with VASP."], "values": {"unscreened_plasma_energy_of_free_electrons_eV": 1.93, "least_unscreened_plasma_energy_over_polarisations_eV": 1.52, "polarisation_of_plasmon_and_onset": "along c", "lowest_plasmon_eV": 19.8, "interband_onset_eV": null, "reflectance_percent": {"450 nm": 45, "550 nm": 46, "633 nm": 47, "650 nm": 48}, "permittivity_at_633_nm": {"ε1": 5.8, "ε2": 17}, "interband_ε2": {"0.5 eV": 38, "0.75 eV": 29, "1 eV": 28, "1.25 eV": 25, "1.5 eV": 20, "2 eV": 17, "3 eV": 12, "5 eV": 9.7}, "colour_CIELAB": {"L*": 74, "a*": 0, "b*": 1, "C*": 1}, "sunlight_absorbed_by_an_opaque_piece_percent": 50, "daylight_through_a_10_nm_film_percent": 27, "width_of_hyperbolic_range_eV": 0.0, "absorption_of_a_small_sphere_in_water_um2_per_um3": {"400 to 700 nm": 14, "700 to 1350 nm": 5.0}, "mean_interband_ε2_from_800_to_2500_nm": 27}, "structure": {"cell": {"a": 6.011, "b": 11.636, "c": 3.45}, "sites": [["Tb", "4g", 0.1238, 0.1515, 0], ["V", "4g", 0.1264, 0.4175, 0], ["B", "4h", 0.0235, 0.6915, 0.5], ["B", "4h", 0.1143, 0.5471, 0.5], ["B", "4h", 0.1368, 0.9674, 0.5], ["B", "4h", 0.2153, 0.8148, 0.5]], "relaxed_in": "r²SCAN", "starting_structure": "a calculated one from the Materials Project"}, "ground_state": {"method": "r²SCAN", "program": "our DFT code", "energy_above_hull_meV_per_atom": 0, "magnetic_order_without_4f_moments": "none"}, "notes_on_the_results": {"notes": ["The free electrons' plasma energy is 1.93 eV (1.5 along a, 1.8 along b and 2.4 along c). The plasmon is given for light polarised along c, where the crystal conducts best. That polarisation's ε₁ first rises through zero at 0.77 eV, but with an ε₂ of 26 that is too damped to count as a plasmon. The lowest zero that is sharp, or has little loss, is the plasmon at 19.80 eV.", "For light polarised along c, the ε₂ of the transitions between bands is already over 1 at 0.3 eV, the lowest energy that is looked at, so no onset is given. A clear window, in which it stays under 1 just above the plasmon, is looked for only where the plasmon lies under 5 eV.", "At 633 nm, depending on the polarisation, it reflects 46% along a, 49% along b and 46% along c, a contrast of 2 points by the unrounded values.", "The absorption of a small sphere of it in water has no strong, clear peak between 0.5 and 5 eV, but rises to 41 μm² per μm³ by 5 eV. The sphere's plasmon needs ε₁ near −3.5 and a small ε₂.", "From 5.21 eV to 8 eV, the highest that is looked at, ε₁ is negative for one polarisation and positive for another, and that is the widest of several such stretches. But to count as hyperbolic it has to be larger in size than ε₂ in both, and no such range is 0.05 eV wide. Within that stretch it comes nearest at 5.61 eV, where ε is 1.8 + 7.8i along a, 2.3 + 8.0i along b and −2.9 + 10i along c."]}, "run_times": {"this_property": ["Our DFT code, r²SCAN single point with independent-particle optics (24 atoms, 240 k-points, 122 empty bands): 15 min on 16 vCPUs (AMD EPYC)."]}}